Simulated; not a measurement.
{"formula": "Ag6GaAl5", "space_group": "C2/m", "property": "Bader charges", "method": {"name": "r²SCAN, with Bader's analysis of the density", "program": "our DFT code", "known_error": "In our tests on over 100 crystals, our DFT code's and VASP's mean charges of an element differed by 0.01 e in the median, and by about 0.3 e at most, in perchlorates, where our DFT code's match a calculation with all the electrons."}, "notes": ["Sites are numbered by element in the order of the structure's list, and are given only where an element's atoms differ by 0.05 e or more.", "A Bader charge is not an oxidation state: in a salt it's usually smaller, and in an alloy it also counts how the atoms share the space.", "Our own script averages the atoms' charges, and gives any maximum of the density on a bond between two like atoms of a non-metal or metalloid to those atoms.", "Electrons between the atoms, as in an electride, count as an atom's unless the density has a maximum there."], "values": {"mean_charges_e": {"Ag": -0.62, "Ga": -0.19, "Al": 0.78}, "charges_of_unlike_sites_e": {"Al1": 0.83, "Al2": 0.77, "Al3": 0.78}, "mean_basin_volumes_Å3": {"Ag": 19.5, "Ga": 17.4, "Al": 12.8}}, "structure": {"cell": {"a": 9.118, "b": 8.657, "c": 5.132, "beta": 101.87}, "sites": [["Ag", "4i", 0.2527, 0, 0.7452], ["Ag", "8j", 0.2463, 0.3323, 0.75], ["Ga", "2a", 0, 0, 0], ["Al", "2d", 0, 0.5, 0.5], ["Al", "4g", 0, 0.3326, 0], ["Al", "4h", 0, 0.1652, 0.5]], "relaxed_in": "r²SCAN", "starting_structure": "a calculated one from the Alexandria database"}, "ground_state": {"method": "r²SCAN", "program": "our DFT code", "energy_above_hull_meV_per_atom": 41, "magnetic_order": "none"}, "run_times": {"this_property": ["Our DFT code, r²SCAN single point with Bader charges (12 atoms, 480 k-points): 19 s on 16 vCPUs (AMD EPYC)."]}}